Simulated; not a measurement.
{"formula": "HgIn2S4", "space_group": "Fd-3m", "property": "the gap in a hybrid made for molecules, with unscreened exchange at long range", "method": {"name": "a long-range corrected hybrid, starting from the crystal as relaxed in r²SCAN", "program": "dft", "settings": {"hybrid": "LC-wPBE"}, "run_in": "LC-ωPBE", "as_run": ["The DFT code calculated the crystal as relaxed in r²SCAN, with no atom moved, in LC-ωPBE, which has no exact exchange at short range and 100% at long range, on PBE."], "in_general": "CAM-B3LYP (Yanai et al., 2004) and LC-ωPBE (Vydrov and Scuseria, 2006) lack a crystal's screening. Spin–orbit coupling and zero-point motion are left out. Allowing for those, in our tests CAM-B3LYP's gaps were 1 to 3 eV too wide in semiconductors and main-group oxides, and LC-ωPBE's 4 to 5, reaching 5 and 7 with partly filled d shells. CAM-B3LYP was within about 1 eV in alkali halides and alkaline-earth fluorides. The DFT code gives the levels and the moments. Our own scripts find the band edges, taking levels between the k-mesh's points from a like hybrid of shorter range."}, "notes": ["The DFT code calculated the crystal as relaxed in r²SCAN, with no atom moved, in LC-ωPBE, which has no exact exchange at short range and 100% at long range, on PBE."], "structure": {"origin_choice": 2, "cell": {"a": 10.943}, "sites": [["Hg", "8a", 0.125, 0.125, 0.125], ["In", "16d", 0.5, 0.5, 0.5], ["S", "32e", 0.2601, 0.2601, 0.2601]], "relaxed_in": "r²SCAN", "starting_structure": "a measured one from the Crystallography Open Database"}, "values": {"band_gap_by_LC-ωPBE_in_eV": 6.2}, "notes_on_the_results": {"notes": ["Band gap (LC-ωPBE): 6.20 eV, indirect, from a point near k = (0.56, 0.56, 0) to Γ. The least direct gap is 6.53 eV, at Γ. r²SCAN's own gap is 0.93 eV, and its least direct gap is 1.20 eV. Here k is in the reciprocal axes of the conventional cell."]}, "run_times": {"this_calculation": ["LC-ωPBE single point (14 atoms, 4×4×4 k-mesh): 68 s on 16 vCPUs (Intel Xeon).", "The DFT code, double-range-separated hybrid single point with band energies (14 atoms, 4×4×4 k-mesh, bands at 1 k-point): 72 s on 16 vCPUs (Intel Xeon).", "Together these used 37 vCPU-minutes."]}}